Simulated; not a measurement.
{"formula": "LaCu4Ag8", "space_group": "I4/mmm", "property": "Bader charges", "method": {"name": "r²SCAN, with Bader's analysis of the density", "program": "our DFT code", "known_error": "In our tests on over 100 crystals, our DFT code's and VASP's mean charges of an element differed by 0.01 e in the median, and by about 0.3 e at most, in perchlorates, where our DFT code's match a calculation with all the electrons."}, "notes": ["Sites are numbered by element in the order of the structure's list, and are given only where an element's atoms differ by 0.05 e or more.", "A Bader charge is not an oxidation state: in a salt it's usually smaller, and in an alloy it also counts how the atoms share the space.", "Our own script averages the atoms' charges, and gives any maximum of the density on a bond between two like atoms of a non-metal or metalloid to those atoms.", "Electrons between the atoms, as in an electride, count as an atom's unless the density has a maximum there."], "structure": {"cell": {"a": 9.235, "c": 5.169}, "sites": [["La", "2a", 0, 0, 0], ["Cu", "8f", 0.25, 0.25, 0.25], ["Ag", "8i", 0.3492, 0, 0], ["Ag", "8j", 0.2782, 0.5, 0]], "relaxed_in": "r²SCAN", "starting_structure": "a calculated one from the Alexandria database"}, "values": {"mean_charges_e": {"La": 1.63, "Cu": -0.01, "Ag": -0.2}, "charges_of_unlike_sites_e": {"Ag1": -0.13, "Ag2": -0.27}, "mean_basin_volumes_Å3": {"La": 21.5, "Cu": 13.4, "Ag": 18.2}}, "ground_state": {"method": "r²SCAN", "program": "our DFT code", "energy_above_hull_meV_per_atom": 39, "magnetic_order": "none"}, "run_times": {"this_property": ["Our DFT code, r²SCAN single point with Bader charges (13 atoms, 384 k-points): 34 s on 4 vCPUs (Intel Xeon)."]}}